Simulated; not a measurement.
{"fragment": "Mo(CO)5", "formula": "MoC5O5", "face": "hexagonal MoSi₂(10-11)", "about": "Part of a network of reactions for the thermal atomic layer deposition of MoSi2 on itself. The slab was cut from the crystal at rev-vdW-DF2's lattice (a = 4.612, c = 6.600 Å), and is 6.8 Å thick, with its lowest 45% of atoms held and Si outermost. In rev-vdW-DF2 it had the lowest surface energy, by only 0.7%, of 24 endings of 6 low-index faces that aren't polar, each in its smallest cell, at chemical potentials midway between those of the film's equilibria with its two neighbouring solids. In rev-vdW-DF2's tests of this slab with Cl, CO and an adatom, a finer k-mesh than the energies' moved an energy of adsorption by up to 0.02 eV (1.5%), a wider cell (where the site was the same) by 0.02 eV (1.3%), and more held layers by 0.03 eV (2.0%), where the percentages are of those energies' mean size. The solid MoSi2 of a cycle's reactions is the usual form, against which this one's static energy is +0.028 eV an atom in rev-vdW-DF2. The film is taken to be this form of the crystal, though it may grow in another, or be amorphous.", "method": "Plane-wave PAW DFT. rev-vdW-DF2 made the structures and vibrations, from starts that learned potentials proposed, and r²SCAN+rVV10, optB88-vdW and RPBE are single points on those structures. optB88-vdW is close kin to rev-vdW-DF2, so their agreement shows little, and RPBE has no dispersion, so it binds large fragments too weakly. A star marks what is adsorbed. Each fragment is alone in its cell on a clean face, where a film that grows is crowded and rough. Energies are electronic, with no zero-point energy unless they say so. The slab is Mo30Si70, with its lowest 45 atoms held, in a cell of 1.78 nm² by 25 Å, with a dipole correction. Its k-mesh is 2×2 shifted for structures and 2×2 shifted for energies, which are extrapolated from a Gaussian smearing of 0.2 eV. Each energy had a search for lower electronic states. rev-vdW-DF2's also tested for a magnet, and the other methods have spin only where it found one. Free molecules and solids were relaxed in rev-vdW-DF2 too, in cells and meshes of their own, and each method has one cutoff for them and the slab. Atoms count as bonded within 1.22 times the sum of their covalent radii plus 0.1 Å, and hollows of different stacking aren't told apart. Wavenumbers are with the slab held still, so by the reduced mass the stretch of a bond to one of its atoms is too low, by up to about half where that atom is much the lighter.", "search": "The learned potential PET-MAD relaxed 112 starts, which were made by docking it at random sites. It then tried 96 changes to the lowest. Another learned potential relaxed 144 more starts. DFT relaxed 4 of the proposed structures.", "known_errors": ["Against 9 binding energies of H, O and small molecules on Ru, Rh and Ir, derived from measurements, the mean absolute error was 0.33 eV (29% of the mean size) in rev-vdW-DF2, 0.49 (43%) in r²SCAN+rVV10, 0.33 (29%) in optB88-vdW and 0.29 (25%) in RPBE. In rev-vdW-DF2, all of them were too strong. RPBE's error is mostly that of NH₃ and two alkanes, which it binds too weakly or not at all. In rev-vdW-DF2, 7 differences between them of over 0.2 eV (0.61 on average) were 25% off, and 100% had the right sign. So rev-vdW-DF2 missed our pass mark (0.2 eV and 25%, with differences under 50% off and 85% right in sign). Trends between faces are barely tested. No measured case had a halogen, a precursor or a large ligand, or was on Mo or a compound.", "In all 26 whole reactions that were checked against tabulated enthalpies (of metal halides, carbonyls and RuO₄), all four methods put the way from the gaseous precursor to the film too far uphill, by a mean 1.6 to 1.9 eV a molecule (47% to 57% of the mean size). Their spread doesn't show this error, and how it's shared among the steps is unknown.", "A random 75 early fragments were searched again, about three times as hard and from another seed. In rev-vdW-DF2 that found a state over 0.1 eV lower (3% of a mean formation energy) in 6 of them, by at most 0.8 eV. The larger ones among them had had about 50 to 65 starts on PET-MAD, where later ones have 112."], "first_starts_that_became_something_else_on_PET-MAD": {"Mo(CO)4* + CO*": 14, "Mo(OCCO)(CO)3*": 3, "Mo(CO)3* + 2 CO*": 1, "Mo(CC(O)CO)(CO)2* + O*": 1, "others": 3}, "formation_energy_eV": {"reaction": "Mo(solid) + 5 CH4(g) + 5 H2O(g) → Mo(CO)5* + 15 H2(g)", "rev-vdW-DF2": 7.97, "r²SCAN+rVV10": 9.1, "optB88-vdW": 7.48, "RPBE": 10.48, "range": "3.00 eV, 34% of their mean size (1.62 eV without RPBE)", "signs": "agree"}, "in_rev-vdW-DF2": {"bonded": "Mo to 2 Mo and 2 Si; C to 1 Mo; O to 1 Si; C to 1 Mo and 1 Si; O to 2 Si", "bonds_to_the_slab_Å": {"Mo1–Si(s)": [2.5, 2.7], "Mo1–Mo(s)": [3.01, 3.28], "C2–Mo(s)": [2.03], "O3–Si(s)": [1.77], "C10–Si(s)": [1.85], "C10–Mo(s)": [2.25], "O11–Si(s)": [1.82, 1.9]}, "own_bonds_Å": {"Mo1–C2": 2.26, "C2–O3": 1.28, "Mo1–C4": 2.01, "C4–O5": 1.15, "Mo1–C6": 2.02, "C6–O7": 1.16, "Mo1–C8": 2.02, "C8–O9": 1.15, "Mo1–C10": 2.27, "C10–O11": 1.52}, "bader_charge_e": -2.92, "bader_charges_e": {"Mo1": 1.17, "C2": 0.23, "O3": -1.34, "C4": 0.89, "O5": -1.09, "C6": 0.79, "O7": -1.11, "C8": 0.87, "O9": -1.09, "C10": -0.88, "O11": -1.37}, "work_function_eV": {"clean": 5.08, "with_it": 5.13}, "d_band_centre_of_the_bonded_atoms_when_clean_eV": -0.18, "largest_move_of_a_slab_atom_Å": 1.01, "poses_and_their_eV_above_it_on_the_structures_mesh": [["Mo to 2 Mo and 2 Si; C to 1 Mo; O to 1 Si; C to 1 Mo and 1 Si; O to 2 Si", 0.0], ["Mo to 1 Mo and 2 Si; C to 1 Si; C to 1 Mo and 1 Si; O to 1 Mo and 1 Si", 0.16], ["Mo to 2 Si", 0.31], ["Mo to 1 Mo and 2 Si", 0.53]], "structure_Å": "Mo1 0.00 0.00 1.17; C2 -0.53 -2.10 0.55; O3 -0.03 -3.11 1.18; C4 -0.40 -1.08 2.82; O5 -0.68 -1.65 3.79; C6 -1.52 1.04 1.99; O7 -2.32 1.69 2.52; C8 1.34 0.86 2.42; O9 2.11 1.27 3.17; C10 1.97 -0.63 0.24; O11 3.20 0.25 0.43; Mo(s) 0.99 0.05 -1.67; Mo(s) -1.62 -1.70 -1.12; Si(s) -1.46 0.84 -0.67; Si(s) 0.82 2.31 0.05; Si(s) 0.38 -4.54 0.22; Si(s) 2.66 -2.22 -0.42; Si(s) 3.19 1.30 -1.05; Si(s) 4.89 -0.53 0.06"}, "notes_on_the_results": {"doubts": ["It moves an atom of the slab by 1.01 Å, so it doesn't simply lie on the face as that was cut."]}, "run_times": ["a search for a fragment's poses with the learned potential PET-MAD (111 atoms): 1,185 s on 16 vCPUs (AMD EPYC).", "relaxations with a learned potential, and not DFT (111 atoms): 39 s on one shared H100.", "rev-vdW-DF2 relaxation of a slab, 5 runs (100 to 111 atoms): 159 to 440 s each on 16 vCPUs (AMD EPYC, Intel Xeon).", "rev-vdW-DF2 single point on a slab, with a search for lower electronic states, 3 runs (100 to 111 atoms): 22 to 277 s each on 16 vCPUs (AMD EPYC, Intel Xeon).", "r²SCAN+rVV10 single point on a slab, with a search for lower electronic states, 2 runs (100 to 111 atoms): 117 to 128 s each on 16 vCPUs (AMD EPYC, Intel Xeon).", "optB88-vdW single point on a slab, with a search for lower electronic states, 2 runs (100 to 111 atoms): 30 to 34 s each on 16 vCPUs (AMD EPYC).", "RPBE single point on a slab, with a search for lower electronic states, 2 runs (100 to 111 atoms): 27 to 36 s each on 16 vCPUs (AMD EPYC, Intel Xeon).", "rev-vdW-DF2 force constants of an adsorbate by finite differences in the DFT code, 2 runs (111 atoms): 458 to 975 s each on 16 vCPUs (AMD EPYC)."]}